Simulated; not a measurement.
{"formula": "CuMg(SeO4)2", "space_group": "P2_1/c", "property": "surface energy and band edges", "of": {"face": "(1 0 -2)", "termination": "O, with half a plane of Cu at 0.23 Å and O at 1.06 Å beneath it as cut"}, "method": {"name": "r²SCAN on a slab, with HSE06 for the band edges that are marked so", "program": "dft", "known_error": "Magnets with a gap are untested, and on ten faces of other crystals ionisation energies were on average 0.8 eV too low in r²SCAN and 0.4 eV off in HSE06, and up to 1.7 and 1.1 too low."}, "notes": ["The slab was started in the crystal's magnetic order, and no other was tried at the face.", "The band edges are the crystal's own, and leave out the face's states in the gap.", "The moments are sizes, for each element's outermost atoms, however deep those lie. Each is within a sphere whose radius is about 0.4 of its atom's shortest bond, so a change in that bond at the face changes the value by that alone.", "The cut isn't flat, but goes round some atoms.", "The cut breaks 5.1 Cu–O (1.90 to 2.01 Å) and 5.1 Mg–O (2.09 Å) bonds per nm², besides 2.5 Cu–O (2.64 Å) contacts, for the two new faces together.", "The slab's atoms weren't shaken in DFT, so any distortion that orders the orbitals at the face may have been missed. In our tests with a U on six faces whose ions have a choice of orbitals, shaking lowered two surface energies, by 12 and 23%.", "The slab is bare and stoichiometric. A learned potential (PET-OMat) chose its cut and starting positions, from which r²SCAN relaxed it, with its middle held. A reconstruction may have been missed.", "The remaining notes are on the crystal's structure and ground state.", "r²SCAN can choose the wrong magnetic order, or give one to a crystal that really has none."], "caution": "Some of these results are doubtful; see the notes after them.", "structure": {"cell": {"a": 5.024, "b": 8.845, "c": 8.061, "beta": 122.52}, "sites": [["Cu", "2a", 0, 0, 0], ["Mg", "2d", 0.5, 0, 0.5], ["Se", "4e", 0.1857, 0.1834, 0.7257], ["O", "4e", 0.1515, 0.6352, 0.9676], ["O", "4e", 0.1784, 0.127, 0.2438], ["O", "4e", 0.2455, 0.1211, 0.9357], ["O", "4e", 0.4829, 0.1284, 0.7115]], "relaxed_in": "r²SCAN", "starting_structure": "a guess, made by putting other elements into another crystal's structure, and relaxing or resizing it with learned potentials", "slab": {"atoms": 120, "thickness_A": 19.2, "surface_cell": {"a": 8.84, "b": 8.88, "gamma": 90.0}}}, "values": {"surface_energy_J_per_m2": 0.47, "ionisation_energy_eV": 8.05, "electron_affinity_eV": 6.31, "ionisation_energy_hse06_eV": 9.4, "electron_affinity_hse06_eV": 5.18, "gap_at_face_eV": 1.36, "filled_surface_states_above_valence_top_eV": 0.18, "empty_surface_states_below_conduction_bottom_eV": 0.21, "tensile_surface_stress_averaged_over_directions_N_per_m": 0.4, "outer_atoms_move_out_from_slab_middle_A": {"O": {"least": -0.19, "greatest": 0.14}}, "moment_within_spheres_of_topmost_atoms_μB": {"Cu": 0.67}, "their_moment_within_spheres_in_the_crystal_μB": {"Cu": 0.7}}, "ground_state": {"method": "r²SCAN", "program": "dft", "energy_above_hull_meV_per_atom": 0, "magnetic_order": "antiferromagnetic"}, "notes_on_the_results": {"notes": ["Relaxing moves Cu atoms by up to 1.4 Å, so the values are of a face that has rearranged, and may no longer end as it was cut.", "The remaining notes are on the crystal's structure and ground state.", "Without a U, the gap in r²SCAN of a compound with moments on an open d shell can be several times too narrow."]}, "run_times": {"this_property": ["The learned potential PET-OMat, first guess at the structure, which DFT may not use (24 atoms): 9 s on 4 vCPUs (AMD EPYC).", "The learned potential PET-OMat, screening and relaxations of candidate slabs, 3 runs (at most 96 atoms): from 2.5 min (1 face) to 12 min (13 faces) on 16 vCPUs, summing to 20 min.", "r²SCAN relaxation in a fixed cell, 6 runs (spin-polarised, cell with vacuum): from 59 s (48 atoms, 8 k-points, 6 steps) to 2.2 min (120 atoms, 4 k-points, 6 steps) on 16 vCPUs, summing to 9.8 min.", "r²SCAN single point, 13 runs (spin-polarised): from 13 s (24 atoms, 63 k-points) to 3.9 min (120 atoms, 9 k-points, cell with vacuum) on 16 vCPUs, summing to 15 min.", "r²SCAN single point with band energies, 4 runs (spin-polarised): from 7 s (24 atoms, 24 k-points, bands at 1 k-point) to 6.3 min (72 atoms, 24 k-points, bands at 29 k-points, cell with vacuum) on 16 vCPUs, summing to 13 min.", "HSE06 single point with band energies (24 atoms, 24 k-points, bands at 4 k-points, spin-polarised): 41 s on 16 vCPUs (AMD EPYC).", "HSE06 single point, 3 runs (spin-polarised, cell with vacuum): from 3.0 min (72 atoms, 4 k-points) to 7.3 min (48 atoms, 8 k-points) on 16 vCPUs, summing to 15 min.", "Together these used 20 vCPU-hours.", "These runs were for 3 cuts of its faces together."]}}